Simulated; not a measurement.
{"formula": "C13H14BClN4O4", "space_group": "P-1", "property": "relaxed structure and formation energy", "method": {"name": "r²SCAN+rVV10", "program": "dft", "known_error": "On molecular and organic crystals with hydrogen in our tests, none with a Hubbard U, it put 14 formation energies 0.1 eV per atom below their measured enthalpies, and made volumes 5% too small, on average. Its competing phases and elements may have used any of our builds. Put on one zero, their energies agreed within 0.13 meV per atom in nine of ten, but about one magnetic run in fifty ended in another state."}, "notes": ["The hull is built from a list of measured and predicted phases of these elements, in the same method. Most of those were relaxed by a learned potential and then loosely by DFT, which in a few left the potential's cell as it was.", "The formation energy leaves out zero-point energy, which matters with so much hydrogen, and in our tests those of compounds rich in N–H bonds lay 0.06 to 0.19 eV per atom below their measured enthalpies.", "The cohesive energy is relative to free atoms, and not to free molecules.", "An organic compound can lie far above the hull and still keep, since its bonds change only over high barriers.", "The groups are judged by their atoms' distances, and leave out bonds to metals.", "A label such as C1 counts that element's sites, in the structure's order.", "The formation energy is relative to graphite, H₂ molecules, α-rhombohedral B, O₂ molecules, N₂ molecules and Cl₂ molecules.", "Our list of phases has no other structure of this formula, so none was compared.", "In a crystal of molecules, the gap in r²SCAN+rVV10 was typically 35 to 45% narrower than by G₀W₀ in our tests."], "values": {"formation_energy_eV_per_atom": -0.373, "energy_above_hull_meV_per_atom": 224, "cohesive_energy_eV_per_atom": 5.0, "band_gap_eV": 3.53, "gap_is_direct": false, "least_direct_gap_eV": 3.55, "density_g_per_cm3": 1.56, "volume_Å3_per_atom": 9.69, "magnetic_order": "none", "covalent_groups_of_non_metals_per_formula_unit": {"C6H6BClO2": 1, "C7H8N4O2": 1}, "dimensions_of_bonding": 0, "is_polar": false, "nearest_neighbours_Å": {"H–O": 0.97, "H–N": 1.03, "C–H": 1.08, "C–O": 1.23, "C–N": 1.34, "B–O": 1.36, "C–C": 1.38, "C–Cl": 1.74}, "neighbours": {"C1, C3, C4 and C5": "1 H at 1.08 to 1.09 Å and 2 C at 1.39 to 1.40 Å (C–C–C 118 to 122°)", "C2": "2 C at 1.39 Å (121° apart) and 1 Cl at 1.74 Å", "C6": "2 C at 1.40 Å (117° apart) and 1 B at 1.57 Å", "C7 and C12": "3 H at 1.08 to 1.09 Å and 1 N at 1.46 Å", "C8": "1 O at 1.23 Å and 2 N at 1.38 and 1.39 Å", "C9": "1 O at 1.24 Å, 1 N at 1.40 Å and 1 C at 1.41 Å", "C10": "1 H at 1.08 Å and 2 N at 1.34 Å (N–C–N 113°)", "C11": "1 N at 1.37 Å and 2 C at 1.38 and 1.41 Å", "C13": "2 N at 1.35 and 1.36 Å and 1 C at 1.38 Å", "H1, H2, H3, H4, H5, H6, H9, H10, H11, H12 and H14": "1 C at 1.08 to 1.09 Å", "H7": "1 O at 0.97 Å, facing 1 O at 1.79 Å (O–H···O 168°)", "H8": "1 O at 0.99 Å, facing 1 N at 1.81 Å (O–H···N 162°)", "H13": "1 N at 1.03 Å, facing 1 O at 1.73 Å (N–H···O 163°)", "B": "2 O at 1.36 and 1.37 Å (119° apart) and 1 C at 1.57 Å", "O1 and O2": "1 H at 0.97 to 0.99 Å and 1 B at 1.36 to 1.37 Å", "O3 and O4": "1 C at 1.23 to 1.24 Å", "N1 and N3": "3 C at 1.36 to 1.46 Å", "N2": "2 C at 1.34 and 1.35 Å (104° apart)", "N4": "1 H at 1.03 Å and 2 C at 1.34 and 1.37 Å (C–N–C 107°)", "Cl": "1 C at 1.74 Å"}, "lowest_mixture_of_other_formulas": [{"formula": "C", "share_of_atoms": 0.324}, {"formula": "NH4CH2O2N", "space_group": "Ibam", "share_of_atoms": 0.297, "formation_energy_eV_per_atom": -0.731, "structure_is_from": "the Materials Project"}, {"formula": "NH4Cl", "space_group": "P-43m", "share_of_atoms": 0.162, "formation_energy_eV_per_atom": -0.706, "structure_is_from": "the Materials Project"}, {"formula": "NH4B3O5", "space_group": "C2/c", "share_of_atoms": 0.117, "formation_energy_eV_per_atom": -1.793, "structure_is_from": "the Materials Project"}, {"formula": "NH3·H2O", "space_group": "Pbca", "share_of_atoms": 0.063, "formation_energy_eV_per_atom": -0.675}, {"formula": "NH3", "space_group": "P2_13", "share_of_atoms": 0.036, "formation_energy_eV_per_atom": -0.365, "structure_is_from": "the Materials Project"}], "energy_above_that_mixture_meV_per_atom": 224}, "structure": {"cell": {"a": 7.393, "b": 9.35, "c": 11.545, "alpha": 84.38, "beta": 74.59, "gamma": 68.68}, "sites": [["C", "2i", 0.0102, 0.2943, 0.3901], ["C", "2i", 0.0383, 0.1901, 0.3032], ["C", "2i", 0.0151, 0.7614, 0.8046], ["C", "2i", 0.0749, 0.5501, 0.6329], ["C", "2i", 0.0972, 0.6051, 0.826], ["C", "2i", 0.1302, 0.4959, 0.7406], ["C", "2i", 0.2539, 0.6757, 0.1608], ["C", "2i", 0.3784, 0.3987, 0.1263], ["C", "2i", 0.399, 0.5055, 0.3098], ["C", "2i", 0.3898, 0.8666, 0.5701], ["C", "2i", 0.4798, 0.3512, 0.3451], ["C", "2i", 0.5003, 0.122, 0.0915], ["C", "2i", 0.4914, 0.7704, 0.725], ["H", "2i", -0.0082, 0.8452, 0.8707], ["H", "2i", 0.051, 0.2542, 0.4742], ["H", "2i", 0.1004, 0.4672, 0.5654], ["H", "2i", 0.1363, 0.5688, 0.911], ["H", "2i", 0.1143, 0.7307, 0.227], ["H", "2i", 0.2257, 0.6701, 0.0741], ["H", "2i", 0.2891, 0.3249, 0.9192], ["H", "2i", 0.3044, 0.1132, 0.6893], ["H", "2i", 0.3288, 0.9471, 0.5046], ["H", "2i", 0.3536, 0.7392, 0.1547], ["H", "2i", 0.3716, 0.1419, 0.0554], ["H", "2i", 0.3682, 0.891, 0.9831], ["H", "2i", 0.4416, 0.6613, 0.4849], ["H", "2i", 0.4731, 0.9815, 0.854], ["B", "2i", 0.2265, 0.3182, 0.7609], ["O", "2i", 0.241, 0.2235, 0.674], ["O", "2i", 0.29, 0.2552, 0.8615], ["O", "2i", 0.3328, 0.4224, 0.0293], ["O", "2i", 0.37, 0.6224, 0.3643], ["N", "2i", 0.3486, 0.5188, 0.1996], ["N", "2i", 0.4105, 0.9063, 0.6726], ["N", "2i", 0.4617, 0.2517, 0.1664], ["N", "2i", 0.4523, 0.7147, 0.5557], ["Cl", "2i", 0.1422, -0.0058, 0.3285]], "relaxed_in": "r²SCAN+rVV10", "before_relaxation": {"source": "a measured one from the Crystallography Open Database", "space_group": "P-1", "cell": {"a": 7.51, "b": 9.471, "c": 11.878, "alpha": 85.63, "beta": 79.47, "gamma": 68.96}, "sites": [["C", "2i", 0.0011, 0.2956, 0.3879], ["C", "2i", 0.0247, 0.1953, 0.3029], ["C", "2i", 0.0314, 0.7541, 0.8016], ["C", "2i", 0.0784, 0.553, 0.6343], ["C", "2i", 0.1104, 0.6012, 0.8218], ["C", "2i", 0.1376, 0.4945, 0.7388], ["C", "2i", 0.2553, 0.6653, 0.1573], ["C", "2i", 0.3751, 0.3911, 0.1319], ["C", "2i", 0.3965, 0.4999, 0.3115], ["C", "2i", 0.3969, 0.8645, 0.5655], ["C", "2i", 0.4763, 0.3481, 0.3477], ["C", "2i", 0.4947, 0.1165, 0.1016], ["C", "2i", 0.4955, 0.7727, 0.7189], ["H", "2i", 0.013, 0.818, 0.859], ["H", "2i", 0.037, 0.249, 0.451], ["H", "2i", 0.104, 0.482, 0.573], ["H", "2i", 0.137, 0.57, 0.893], ["H", "2i", 0.156, 0.7206, 0.2123], ["H", "2i", 0.2066, 0.66, 0.092], ["H", "2i", 0.263, 0.318, 0.902], ["H", "2i", 0.31, 0.123, 0.68], ["H", "2i", 0.343, 0.939, 0.509], ["H", "2i", 0.346, 0.7116, 0.1393], ["H", "2i", 0.382, 0.1134, 0.0889], ["H", "2i", 0.432, 0.8755, 0.966], ["H", "2i", 0.436, 0.674, 0.499], ["H", "2i", 0.443, 0.969, 0.8618], ["B", "2i", 0.23, 0.3192, 0.7581], ["O", "2i", 0.2436, 0.2284, 0.6723], ["O", "2i", 0.2925, 0.2543, 0.8571], ["O", "2i", 0.3273, 0.4145, 0.0365], ["O", "2i", 0.3687, 0.6147, 0.3645], ["N", "2i", 0.3465, 0.5116, 0.2016], ["N", "2i", 0.4156, 0.9072, 0.6666], ["N", "2i", 0.4572, 0.2477, 0.1725], ["N", "2i", 0.4566, 0.7163, 0.5532], ["Cl", "2i", 0.1254, 0.0006, 0.3279]]}}, "measured": ["Measured at an unlisted temperature: a = 7.510 Å, b = 9.471 Å, c = 11.878 Å, α = 85.63°, β = 79.47° and γ = 68.96° (RSC Advances, 2016; COD 7236196). The relaxed volume is 7.5% smaller. In the measured cell, the relaxed fractional coordinates put every atom but H within 0.14 Å of its measured place, and every H within 0.47 Å. A measured place of H is often rough, above all where it was found with X-rays, which hardly see H and put it too near the atom that it is bonded to."], "notes_on_the_results": {"notes": ["DFT reaches this structure both by itself and after a learned potential has taken the relaxation's first steps. No distortion of lower symmetry was looked for, except any that an order of spins or orbitals brings, so the crystal may be unstable against one.", "Its volume ends 8% smaller than in the measured structure from which it began. The calculation leaves out thermal and zero-point expansion.", "The strongest bonds, judged by their lengths, form separate C₇H₈O₂N₄ and C₆H₆BO₂Cl groups, and the shortest contact between those is H–O at 1.73 Å. That joins two of one kind of part, and not parts of different kinds. Between atoms other than H it is O–N at 2.73 Å.", "No moments survive from a start with parallel spins.", "The band gap is indirect, from a point near k = (0.5, 0.27, 0.6) to the zone-boundary point k = (0.5, 0.5, 0). At their nearest, the two edges' k-points lie 0.28 Å⁻¹ apart. The least direct gap lies at a point near k = (0.5, 0.53, 0.2). Here k is in the reciprocal axes of the conventional cell."]}, "run_times": {"relaxation_and_ground_state": ["The learned potential PET-MAD, first guess at the structure, which DFT may not use (74 atoms): 52 s on 4 vCPUs (Intel Xeon).", "r²SCAN+rVV10 single point, 2 runs (74 atoms, 12 k-points, spin-polarised): 13 to 14 s each on 16 vCPUs (AMD EPYC).", "r²SCAN+rVV10 relaxation, 5 runs (74 atoms): from 13 s (18 k-points, 2 steps) to 47 s (12 k-points, 15 steps) on 16 vCPUs, summing to 2.3 min.", "r²SCAN+rVV10 single point with band energies, 3 runs (74 atoms, 18 k-points): from 20 s (bands at 15 k-points) to 52 s (bands at 96 k-points) on 16 vCPUs, summing to 94 s.", "Together these used 72 vCPU-minutes."]}}